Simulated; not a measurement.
{"formula": "MgCdPdF6", "space_group": "P-31c", "property": "electric field gradients and quadrupole couplings", "method": {"name": "r²SCAN", "program": "dft", "known_error": "In our tests on 74 crystals, none a known magnet or with a U, 83 quadrupole couplings lay typically 10% from the measured ones, but small ones can be far off, and in four salts with nearly degenerate d orbitals Fe's Mössbauer splittings were mostly 1.6 to 3 times too large."}, "notes": ["The gradients are for atoms at rest. Vzz is the tensor's principal value of largest size. A coupling is the size of eQVzz/h, for the isotope's tabulated quadrupole moment Q (Stone, IAEA, INDC(NDS)-0833, 2021).", "The gradients are those of the magnetic state, whose order, uneven filling of the orbitals or slight distortion can give a site a gradient or an asymmetry that the structure's symmetry forbids. Where it makes a site's atoms differ, the largest is given. An NQR line leaves out the hyperfine field of that order, which would split it.", "The remaining notes are on the crystal's structure and ground state.", "r²SCAN can choose the wrong magnetic order, or give one to a crystal that really has none."], "caution": "The crystal's structure or ground state is in some doubt; see the notes after the results.", "structure": {"cell": {"a": 5.4, "c": 9.385}, "sites": [["Mg", "2c", "1/3", "2/3", 0.25], ["Cd", "2b", 0, 0, 0], ["Pd", "2d", "2/3", "1/3", 0.25], ["F", "12i", 0.0267, 0.3574, 0.1337]], "relaxed_in": "r²SCAN", "starting_structure": "a calculated one from the Alexandria database"}, "values": {"sites": {"Mg": {"Vzz_1e21_V_per_m2": 0.29, "asymmetry": 0.0, "Vzz_axis": "along c", "isotope": "25Mg", "quadrupole_coupling_size_MHz": 1.4, "highest_NQR_line_MHz": 0.42}, "Cd": {"Vzz_1e21_V_per_m2": 0.98, "asymmetry": 0.0}, "Pd": {"Vzz_1e21_V_per_m2": null}, "F": {"Vzz_1e21_V_per_m2": -7.77, "asymmetry": 0.79}}}, "ground_state": {"method": "r²SCAN", "program": "dft", "energy_above_hull_meV_per_atom": 42, "magnetic_order": "antiferromagnetic"}, "notes_on_the_results": {"notes": ["In 10²¹ V/m², Vzz comes out as −0.71 (asymmetry 0.00) at Pd. That isn't given as a value, since it's what is left of large parts that cancel, on which our codes have disagreed.", "The remaining notes are on the crystal's structure and ground state.", "Without a U, the gap in r²SCAN of a compound with moments on an open d shell can be several times too narrow."]}, "run_times": {"this_property": ["r²SCAN single point with electric field gradients (18 atoms, 196 k-points, spin-polarised): 27 s on 16 vCPUs (Intel Xeon)."]}}